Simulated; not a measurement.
{"formula": "Eu(OH)Cl", "space_group": "P6_3mc", "property": "effective masses", "method": {"name": "r²SCAN without spin–orbit coupling or phonons, as the bare bands' conductivity masses, averaged over each edge's carriers at 300 K", "program": "The DFT code and BoltzTraP2 26.3.1", "known_error": "We have no test on magnets or on bands as narrow as its holes', whose masses depend strongly on the functional, and whose real carriers often hop as small polarons."}, "notes": ["A carrier's mass is the harmonic mean over directions.", "The distance to the next band is the least at one k-point, among the states within 0.1 eV of the edge.", "A density-of-states mass is that of one band with both spins which would hold as many carriers.", "Spin–orbit coupling on its heavy atoms can change the masses markedly.", "The moments are held in their order, which a real crystal may have lost at 300 K. Another order, even of nearly the same energy, can halve or double a heavy mass.", "Values are capped at 50 mₑ. A heavier mass is only rough, and the interpolation's noise can make it far too light.", "r²SCAN puts europium's filled 4f states too high, so the holes here may be theirs where a real crystal's aren't.", "Coordinates of k are in the reciprocal axes of the conventional cell.", "The remaining notes are on the crystal's structure and ground state.", "r²SCAN can make the volume of a compound of divalent Eu 5% too small.", "r²SCAN puts europium's filled 4f states too high, so the real gap may be much wider than r²SCAN's.", "r²SCAN can choose the wrong magnetic order, or give one to a crystal that really has none."], "caution": "Some of these results are doubtful; see the notes after them.", "values": {"electron_mass_mₑ": 0.44, "electron_masses_by_direction_mₑ": {"in the ab plane": 0.44, "along c": 0.46}, "electron_density_of_states_mass_mₑ": 0.28, "effective_density_of_conduction_states_at_300_K_per_cm3": 3.6e+18, "conduction_bottom_at": "Γ", "distance_to_the_next_conduction_band_of_its_spin_eV": 0.72, "distance_to_the_conduction_bottom_of_the_other_spin_eV": 0.28, "hole_mass_mₑ": 26, "hole_masses_by_direction_mₑ": {"in the ab plane": 18, "along c": "over 50"}, "hole_density_of_states_mass_mₑ": 23, "effective_density_of_valence_states_at_300_K_per_cm3": 2.8e+21, "valence_top_at": "near k = (0.31, 0.31, 0)", "distance_to_the_next_valence_band_of_its_spin_eV": 0.0, "distance_to_the_valence_top_of_the_other_spin_eV": "over 3"}, "structure": {"cell": {"a": 4.104, "c": 9.864}, "sites": [["Eu", "2b", "1/3", "2/3", 0], ["O", "2a", 0, 0, 0.0665], ["H", "2a", 0, 0, 0.1645], ["Cl", "2b", "1/3", "2/3", 0.3098]], "relaxed_in": "r²SCAN", "starting_structure": "a calculated one, made by putting other elements into a structure from the Materials Project or the Crystallography Open Database and relaxing it with the learned potential PET-OMat"}, "ground_state": {"method": "r²SCAN", "program": "dft", "energy_above_hull_meV_per_atom": 0, "magnetic_order": "ferromagnetic"}, "notes_on_the_results": {"notes": ["Holes, whose edge lies at a point near k = (0.31, 0.31, 0): 18.1 mₑ in the ab plane and 150 along c, with a harmonic mean of 25.6. Their density-of-states mass, that of one band with both spins which would hold as many carriers as all their valleys do, is 23.3 mₑ. Two bands of one spin meet at the edge, to within 5 meV. The other spin's edge lies about 5.05 eV lower.", "The gap of these bands, 0.62 eV, is well under HSE06's, 2.51, so their edges may be other states than the real ones, or have other shapes.", "The remaining notes are on the crystal's structure and ground state.", "Learned potentials relaxed some other structures of this formula and put them higher, and DFT didn't calculate them, so one may still be lower.", "Going by its formulas, the lowest mixture of competing phases holds more trivalent Eu than the crystal does. r²SCAN binds that ion too weakly, and so puts the crystal too low against that mixture."]}, "run_times": {"this_property": ["r²SCAN single point with band energies, 4 runs (8 atoms, 324 k-points, spin-polarised): from 28 s (bands at 23 k-points) to 46 s (bands at 1 k-point) on 4 vCPUs (Intel Xeon), summing to 2.4 min.", "r²SCAN single point with band energies, 2 runs (8 atoms, 324 k-points, bands at 320 k-points, spin-polarised): 10 to 24 s each on 16 vCPUs.", "BoltzTraP2, band interpolation and Boltzmann transport (8 atoms, 16 bands, 88 irreducible k-points): 14 s on 4 vCPUs (AMD EPYC).", "Together these used 20 vCPU-minutes."]}}